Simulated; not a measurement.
{"formula": "Sc3PtAu2", "space_group": "P4/mmm", "property": "optical response and colour of a metal", "method": {"name": "r²SCAN", "program": "dft", "known_error": "In our tests on 21 metals, its reflectance near 633 nm missed the measured one by 4 percentage points in the median, but by 19 to 28 in copper, TiN and AuAl₂, and in an earlier test by 38 in VN."}, "notes": ["The spectrum is that of independent particles, without local fields or spin–orbit coupling. The free electrons' damping isn't calculated, but taken as 0.1 eV. The transitions between bands are smeared by 0.1 eV, and their lifetimes, which would smooth peaks and dips, are left out.", "A reflectance is a flat surface's at normal incidence, and the colour is that of its mirror reflection in daylight. They and ε are means over polarisations. The film is free-standing and has that mean ε, and the sunlight is AM1.5G. The sphere is far smaller than the wavelength, and a value for a range is a mean over photon energy. The dip is the lowest clear local minimum from 390 to 750 nm, and its place is only rough.", "r²SCAN puts the filled d bands of Au too high, so any transitions from them begin too low, in a true metal by some tenths of an eV.", "The lowest plasmon is taken as the first energy at which ε₁ rises through zero with an ε₂ under 2, or under 5 if that zero is sharp. The strongest peak of energy loss can lie far higher. Over 8 eV ε₁ often grazes zero, so the plasmon can be many eV wide, and another zero could have counted. Its energy hasn't been tested against measurement."], "structure": {"cell": {"a": 3.341, "c": 10.112}, "sites": [["Sc", "1a", 0, 0, 0], ["Sc", "2g", 0, 0, 0.3417], ["Pt", "1d", 0.5, 0.5, 0.5], ["Au", "2h", 0.5, 0.5, 0.1713]], "relaxed_in": "r²SCAN", "starting_structure": "a calculated one from the Alexandria database"}, "values": {"unscreened_plasma_energy_of_free_electrons_eV": 5.62, "least_unscreened_plasma_energy_over_polarisations_eV": 4.47, "polarisation_of_plasmon_and_onset": "across c", "lowest_plasmon_eV": 11.92, "interband_onset_eV": null, "reflectance_percent": {"450 nm": 22, "550 nm": 36, "633 nm": 55, "650 nm": 58}, "permittivity_at_633_nm": {"ε1": -4.2, "ε2": 5.1}, "dip_in_reflectance": {"wavelength_nm": 470, "reflectance_percent": 21}, "interband_ε2": {"0.5 eV": 61, "0.75 eV": 23, "1 eV": 12, "1.25 eV": 6.9, "1.5 eV": 5.8, "2 eV": 4.6, "3 eV": 5.0, "5 eV": 11}, "plasmonic_quality_−ε1/ε2_at_633_nm": 0.82, "colour_CIELAB": {"L*": 67, "a*": 13, "b*": 23, "C*": 26}, "sunlight_absorbed_by_an_opaque_piece_percent": 38, "daylight_through_a_10_nm_film_percent": 62, "width_of_hyperbolic_range_eV": 0.0, "absorption_of_a_small_sphere_in_water_um2_per_um3": {"400 to 700 nm": 29, "700 to 1350 nm": 6.7}, "mean_interband_ε2_from_800_to_2500_nm": 17}, "ground_state": {"method": "r²SCAN", "program": "dft", "energy_above_hull_meV_per_atom": 7, "magnetic_order": "none"}, "notes_on_the_results": {"notes": ["The free electrons' plasma energy is 5.62 eV (6.1 across c and 4.5 along c). The plasmon is given for light polarised across c, where the crystal conducts best. That polarisation's ε₁ first rises through zero at 2.35 eV, but with an ε₂ of 4.2 that is too damped to count as a plasmon. With such a loss a zero counts only if its width is under a fifth of its energy, and this one's width is 0.86 eV. The lowest zero that is sharp, or has little loss, is the plasmon at 11.92 eV.", "Up to 8 eV, the mean ε₂ of the transitions between bands has a local peak of 13 at 5.6 eV. For light polarised across c, the ε₂ of the transitions between bands is already over 1 at 0.3 eV, the lowest energy that is looked at, so no onset is given. A clear window, in which it stays under 1 just above the plasmon, is looked for only where the plasmon lies under 5 eV.", "At 633 nm, depending on the polarisation, it reflects 53% across c and 59% along c, a contrast of 6 points.", "Between 0.5 and 5 eV, a small sphere of it in water absorbs with its most prominent peak at 2.09 eV, where its cross-section for each volume is 44 μm² per μm³ and ε is −3.3 + 4.9i for the polarisation that absorbs most. The sphere's plasmon needs ε₁ near −3.5 and a small ε₂.", "From 5.49 eV to 5.60 eV, ε₁ is negative for one polarisation and positive for another. But to count as hyperbolic it has to be larger in size than ε₂ in both, and no such range is 0.05 eV wide. Within that stretch it comes nearest at 5.54 eV, where ε is 0.74 + 13i across c and −0.68 + 12i along c."]}, "run_times": {"this_property": ["r²SCAN single point with independent-particle optics (6 atoms, 486 k-points, 54 empty bands, k·p interpolation between the k-points): 9.0 min on 4 vCPUs (AMD EPYC)."]}}